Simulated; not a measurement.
{"formula": "Li2FeBr4", "space_group": "Cmmm", "property": "Bader charges", "method": {"name": "r²SCAN+U (U = 2.5 eV on Fe), with Bader's analysis of the density", "program": "our DFT code", "known_error": "In our tests on over 100 crystals, our DFT code's and VASP's mean charges of an element differed by 0.01 e in the median, and by about 0.3 e at most, in perchlorates, where our DFT code's match a calculation with all the electrons."}, "notes": ["Sites are numbered by element in the order of the structure's list, and are given only where an element's atoms differ by 0.05 e or more.", "A Bader charge is not an oxidation state: in a salt it's usually smaller, and in an alloy it also counts how the atoms share the space.", "Our own script averages the atoms' charges, and gives any maximum of the density on a bond between two like atoms of a non-metal or metalloid to those atoms.", "The remaining notes are on the crystal's structure and ground state.", "In our tests on five chlorides and bromides, the gap in r²SCAN with a U was up to 1.5 eV too narrow.", "r²SCAN+U can choose the wrong magnetic order, or give one to a crystal that really has none."], "structure": {"cell": {"a": 7.832, "b": 10.814, "c": 3.877}, "sites": [["Li", "4e", 0.25, 0.25, 0], ["Fe", "2c", 0.5, 0, 0.5], ["Br", "4g", 0.2649, 0, 0], ["Br", "4j", 0, 0.2579, 0.5]], "relaxed_in": "r²SCAN+U (U = 2.5 eV on Fe)", "starting_structure": "a calculated one from the Materials Project"}, "values": {"mean_charges_e": {"Li": 0.91, "Fe": 1.25, "Br": -0.77}, "charges_of_unlike_sites_e": {"Br1": -0.73, "Br2": -0.81}, "mean_basin_volumes_Å3": {"Li": 3.9, "Fe": 11.9, "Br": 35.9}}, "ground_state": {"method": "r²SCAN+U", "program": "our DFT code", "energy_above_hull_meV_per_atom": 2, "magnetic_order": "antiferromagnetic"}, "run_times": {"this_property": ["Our DFT code, r²SCAN+U single point with Bader charges (14 atoms, 120 k-points, spin-polarised): 15 s on 16 vCPUs (AMD EPYC)."]}}